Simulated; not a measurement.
{"material": "amorphous Si₃₅Ba₃₃Al₃₂ oxynitride with 24% N", "nominal_atomic_percent": {"Al": 13.63, "Ba": 14.05, "N": 13.78, "O": 43.63, "Si": 14.9}, "how_its_cells_were_made": "The learned potential PET-MAD-S 1.6 cooled 6 melts of about 101 atoms (starting temperature 3900 to 4400 K) at 87 to 96 K/ps, with its pressure corrected to DFT's, to 45% of their starting temperature, and then to 300 K in a few ps. VASP, in r²SCAN+rVV10 without spin, then relaxed each glass's atoms and volume at 0 K. Springs kept the hot anions from pairing. So fast a quench leaves more disorder than a real glass has, and the composition may really crystallise or unmix.", "cell": "Number 1 of 6. One cell's values scatter about the glass's.", "atoms_in_the_cell": {"Al": 14, "Ba": 14, "N": 14, "O": 44, "Si": 15}, "structure": {"method": "A learned potential's quench, last relaxed in r²SCAN+rVV10 by our DFT code.", "cubic_cell_side_angstrom": 11.5, "positions_angstrom": {"Al": [[2.06, 10.28, 2.92], [6.19, 8.17, 7.75], [6.54, 0.55, 2.41], [4.25, 6.27, 7.98], [6.33, 4.4, 4.41], [1.49, 4.49, 0.92], [2.55, 11.33, 8.09], [7.2, 7.17, 3.32], [5.79, 0.33, 5.44], [0.13, 8.97, 8.6], [9.36, 9.35, 7.7], [10.43, 4.3, 11.26], [5.06, 7.1, 4.86], [3.49, 4.76, 5.24]], "Ba": [[1.47, 3.94, 8.63], [3.43, 7.16, 1.79], [8.46, 10.06, 11.37], [7.77, 6.0, 10.4], [10.52, 6.63, 2.57], [1.61, 8.02, 5.7], [3.41, 2.36, 2.82], [11.49, 1.43, 6.27], [10.27, 1.75, 2.1], [5.73, 3.17, 8.11], [0.44, 0.19, 10.56], [4.45, 10.58, 11.27], [9.26, 10.21, 4.1], [9.35, 6.31, 6.23]], "N": [[3.59, 8.22, 10.6], [5.65, 6.94, 9.02], [1.83, 10.36, 1.13], [11.1, 8.37, 0.55], [3.48, 9.84, 4.09], [9.5, 3.52, 9.94], [9.72, 4.27, 1.4], [7.8, 3.6, 3.46], [8.79, 1.89, 8.21], [5.09, 6.06, 0.09], [5.58, 8.08, 3.36], [1.81, 9.81, 8.9], [6.53, 0.63, 7.07], [10.85, 8.47, 7.01]], "O": [[1.84, 0.29, 3.93], [9.55, 0.91, 10.89], [2.22, 10.92, 6.38], [6.56, 6.08, 4.63], [3.18, 4.21, 0.65], [1.22, 6.2, 0.56], [5.11, 3.34, 10.78], [9.08, 10.94, 6.89], [10.19, 9.77, 9.27], [10.63, 10.71, 1.7], [1.53, 1.26, 8.41], [5.75, 1.63, 1.24], [1.32, 4.23, 2.64], [8.16, 0.16, 2.2], [0.89, 7.61, 9.73], [3.97, 4.84, 6.92], [4.67, 4.03, 4.13], [2.04, 3.77, 5.11], [3.47, 6.4, 4.57], [5.15, 7.33, 6.56], [6.57, 11.1, 9.66], [4.21, 0.31, 8.56], [0.53, 3.52, 11.34], [6.16, 10.28, 4.78], [4.13, 0.84, 5.21], [0.7, 9.07, 3.1], [3.63, 4.96, 9.5], [6.8, 3.31, 5.74], [7.23, 2.08, 10.47], [5.4, 9.71, 7.68], [11.21, 2.91, 4.26], [2.79, 7.31, 8.06], [8.67, 7.89, 3.89], [5.36, 10.75, 2.35], [10.55, 6.02, 10.68], [10.64, 3.86, 7.35], [0.15, 5.62, 4.65], [8.12, 4.69, 7.96], [7.08, 3.9, 0.86], [6.23, 8.49, 11.22], [7.95, 8.31, 7.65], [7.77, 6.01, 2.13], [6.5, 1.32, 4.08], [8.68, 1.49, 5.49]], "Si": [[9.31, 3.62, 8.23], [7.63, 2.42, 4.65], [0.29, 9.59, 1.48], [2.97, 11.23, 5.0], [6.31, 2.7, 0.15], [2.5, 8.29, 9.36], [0.18, 7.11, 11.14], [8.22, 0.81, 7.03], [8.18, 4.42, 1.98], [5.13, 7.46, 10.57], [5.17, 9.69, 3.62], [4.24, 4.76, 11.0], [5.73, 11.15, 8.31], [8.79, 1.96, 9.98], [0.71, 4.17, 4.2]]}}, "density": {"method": "The volume that VASP's r²SCAN+rVV10 gave after the learned potential's quench.", "known_error": "It was 4% from the measured density (root mean square) in 45 oxide glasses and dense films.", "g_per_cm3": 3.95}, "thermal_conductivity": {"method": "Calculated by the harmonic theory of Allen and Feldman, in r²SCAN+rVV10 without spin, by our plane-wave PAW DFT code. That relaxed the cell's atoms again at its volume, to 0.003 eV/Å, and found its force constants by perturbation theory, at 500 eV and Γ. They were interpolated to 4×4×4 wavevectors, with the long-ranged forces of the Born charges. A mode's diffusivity sums its couplings to the others by the heat flux, and we gave that sum's delta function a Gaussian's standard deviation of 1.3 meV, which is four spacings of the lower half of the modes. The modes have Bose–Einstein statistics, and the structure is frozen at every temperature. Anharmonicity, the long free paths of sound waves, any electrons' heat and a film's interfaces are left out.", "known_error": "It usually reads low, and it failed its check on films. For about 55 bulk oxide glasses at room temperature, it gave a median 0.8 of the measured value, and 0.65 to 1.1 for eight in ten. About a quarter of those were measured as diffusivities, which we multiplied by our own heat capacities. For 19 oxide and nitride films the median was 0.8 too, but that range was 0.5 to 1.6, and it predicted the changes between one laboratory's films no better than assuming none. In–Zn and In–Ga–Zn oxides read 0.45 to 0.75, and no oxide of Hf or Zr could be checked. Other temperatures are nearly unchecked, and the cold values can be much lower still, as Si₃N₄'s was at 100 K.", "at_300_k_w_per_m_k": 0.647, "along_x_y_and_z_at_300_k_w_per_m_k": [0.698, 0.594, 0.648], "by_temperature_w_per_m_k": {"100 K": 0.337, "150 K": 0.458, "200 K": 0.542, "250 K": 0.603, "300 K": 0.647, "400 K": 0.704, "500 K": 0.738, "600 K": 0.759}}, "dielectric_response": {"method": "Perturbation theory in r²SCAN+rVV10 by our DFT code, on a shifted 2×2×2 mesh, with the ions' part from the harmonic modes at Γ. One soft mode can dominate that part in a cell.", "known_error": "These weren't themselves checked against measurements. In 356 oxide cells both constants were a median 2% above those of a method in VASP, whose static constant erred by about 25% against measured oxides. That one was 1.6 to 1.8 times too high for five of nine films with much La or Zr, and only 0.4 to 0.6 of the four highest measured constants, those of Nb₂O₅, SrTa₂O₆, LaLuO₃ and a bismuth borate.", "electronic_dielectric_constant": 3.13, "static_dielectric_constant": 10.8, "mean_born_charges_e": {"Al": 2.53, "Ba": 2.65, "N": -2.26, "O": -1.95, "Si": 2.98}}, "run_times": ["r²SCAN+rVV10 relaxation, perturbation theory with a field and Allen–Feldman sums in our DFT code (101 atoms): 418 s on 16 vCPUs (AMD EPYC)."]}